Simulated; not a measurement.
{"formula": "C36H36N2O3Zn", "space_group": "C2", "property": "effective masses", "method": {"name": "r²SCAN+rVV10 without spin–orbit coupling or phonons, as the bare bands' conductivity masses, averaged over each edge's carriers at 300 K", "program": "The DFT code and BoltzTraP2 26.3.1"}, "notes": ["A carrier's mass is the harmonic mean over directions.", "The distance to the next band is the least at one k-point, among the states within 0.1 eV of the edge.", "A density-of-states mass gives the effective density of states at 300 K, and can lie under the conductivity mass where a band isn't parabolic.", "Values are capped at 50 mₑ. A heavier mass is only rough, and the interpolation's noise can make it far too light.", "Coordinates of k are in the reciprocal axes of the conventional cell.", "The remaining notes are on the crystal's structure and ground state.", "In a crystal of molecules, the gap in r²SCAN+rVV10 was typically 35 to 45% narrower than by G₀W₀ in our tests."], "values": {"electron_mass_mₑ": 26, "electron_masses_by_direction_mₑ": {"at 21° from c": 13, "at 5° from [101]": 35, "along b": "over 50"}, "electron_density_of_states_mass_mₑ": 15, "effective_density_of_conduction_states_at_300_K_per_cm3": 1.4e+21, "conduction_bottom_at": "zone-boundary point k = (0.5, 0.5, −0.5)", "distance_to_the_next_conduction_band_eV": 0.03, "hole_mass_mₑ": 15, "hole_masses_by_direction_mₑ": {"at 2° from [10−1]": 8.4, "at 17° from [101]": 19, "along b": 39}, "hole_density_of_states_mass_mₑ": 8.3, "effective_density_of_valence_states_at_300_K_per_cm3": 6e+20, "valence_top_at": "zone-boundary point k = (1, 0, −0.5)", "distance_to_the_next_valence_band_eV": 0.08}, "structure": {"cell": {"a": 15.737, "b": 8.503, "c": 11.373, "beta": 105.4}, "sites": [["N", "4c", 0.116, -0.0019, 0.0359], ["H", "4c", 0.0032, 0.3464, 0.6653], ["H", "4c", 0.025, 0.6507, 0.6752], ["H", "4c", 0.017, 0.9343, 0.1977], ["H", "4c", 0.0273, 0.7619, 0.1145], ["H", "4c", 0.054, 0.9135, 0.6154], ["H", "4c", 0.085, 0.7787, 0.27], ["H", "4c", 0.0964, 0.8433, 0.496], ["H", "4c", 0.0985, 0.3026, 0.529], ["H", "4c", 0.1192, 0.6115, 0.6223], ["H", "4c", 0.0989, 0.3998, 0.2352], ["H", "4c", 0.1253, 0.3686, 0.039], ["H", "4c", 0.1359, 0.5211, 0.4426], ["H", "4c", 0.1471, 0.1184, 0.2659], ["H", "4c", 0.1856, 0.8151, 0.1452], ["H", "4c", 0.2157, 0.9616, 0.3392], ["H", "4c", 0.2187, 0.3952, 0.9037], ["H", "4c", 0.2283, 0.1843, 0.4905], ["H", "4c", 0.2476, 0.0806, 0.2297], ["Zn", "2a", 0, 0.0959, 0], ["C", "4c", 0.0459, 0.8241, 0.5446], ["C", "4c", 0.0521, 0.658, 0.5959], ["C", "4c", 0.0596, 0.2688, 0.692], ["C", "4c", 0.0628, 0.8435, 0.1847], ["C", "4c", 0.0739, 0.1932, 0.8081], ["C", "4c", 0.1129, 0.2453, 0.6173], ["C", "4c", 0.1428, 0.9136, 0.1528], ["C", "4c", 0.1486, 0.0908, 0.8485], ["C", "4c", 0.1593, 0.4666, 0.2692], ["C", "4c", 0.1712, 0.0098, 0.9664], ["C", "4c", 0.188, 0.1472, 0.6541], ["C", "4c", 0.1802, 0.5345, 0.3847], ["C", "4c", 0.1891, 0.4252, 0.071], ["C", "4c", 0.1917, 0.0252, 0.2532], ["C", "4c", 0.2061, 0.0734, 0.7707], ["C", "4c", 0.2143, 0.4854, 0.192], ["C", "4c", 0.2446, 0.1256, 0.5785], ["C", "4c", 0.242, 0.4399, 0.9954], ["O", "2b", 0, 0.5602, 0.5], ["O", "4c", 0.0175, 0.2263, 0.8687]], "relaxed_in": "r²SCAN+rVV10", "starting_structure": "a measured one from the Crystallography Open Database"}, "ground_state": {"method": "r²SCAN+rVV10", "program": "dft", "energy_above_hull_meV_per_atom": 146, "magnetic_order": "none"}, "notes_on_the_results": {"notes": ["The conduction band comes within 0.02 eV of its bottom at the zone-boundary point k = (1, 0, −0.5) too.", "Electrons, whose edge lies at the zone-boundary point k = (0.5, 0.5, −0.5): 13.3 mₑ at 21° from c, 35.4 at 5° from [101] and 82 along b, with a harmonic mean of 25.9. Their band comes within 0.02 eV of that edge at the zone-boundary point k = (1, 0, −0.5), where the gap counts as direct. Their density-of-states mass, with all bands and valleys, is 14.9 mₑ. At the edge's own wavevector, the next band lies 0.08 eV higher. Among the states within 0.1 eV of the edge, that vertical distance falls to about 0.03 eV."], "on_the_method": {"known_error": "We have no test on crystals of molecules or on bands as narrow as its electrons' and holes', whose masses depend strongly on the functional, and whose real carriers often hop as small polarons."}}, "run_times": {"this_property": ["r²SCAN+rVV10 single point with band energies, 5 runs (78 atoms, 18 k-points): from 19 s (bands at 1 k-point) to 3.7 min (bands at 320 k-points) on 16 vCPUs (Intel Xeon), summing to 12 min.", "BoltzTraP2, band interpolation and Boltzmann transport (78 atoms, 4 bands, 134 irreducible k-points): 3 s on 4 vCPUs (AMD EPYC).", "Together these used 3.1 vCPU-hours."]}}